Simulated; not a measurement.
{"formula": "Sc(NH3)Cl3", "space_group": "P-1", "property": "Seebeck coefficient against doping and temperature", "of": {"carriers": "holes"}, "method": {"name": "Boltzmann equation at a constant relaxation time, on HSE06's bands with spin–orbit coupling, as our own script fitted them to its levels and r²SCAN's", "program": "The DFT code and BoltzTraP2 26.3.1", "known_error": "In our only tests with gaps over 1 eV in r²SCAN, on three oxides and TiCoSb, whose gaps reach 2.2 eV, it fell short of all 14 measured coefficients, typically by a third. Our checks add no k-points between the lines that a note describes, so a value can occasionally be off by several times what they show, above all where many bands cross near an edge, as in a supercell."}, "notes": ["Each mass is that of one parabolic band with as many holes and the same conductivity or Seebeck coefficient.", "The values without an axis are for grains of all orientations side by side. In so low a symmetry the axes are the conductivity's principal ones, which are found anew at each doping and temperature.", "While one sign of carrier conducts, the coefficient depends on how the relaxation time changes with energy, and not on its length. The second set of values has scattering in proportion to the density of states, which in doped crystals missed measurements by more, nearly always falling short, and sometimes had the wrong sign.", "Doping only moves the Fermi level in the static crystal's bands, which is crude at 10²¹ per cm³. Phonon drag and polarons are left out, and whether the crystal can be so doped or so heated isn't calculated.", "The remaining notes are on the crystal's structure and ground state.", "The gap in r²SCAN+rVV10 is typically 20 to 30% too narrow, by our tests."], "caution": "Some of these results are doubtful; see the notes after them.", "values": {"net_doping_per_cm3": [1e+18, 1e+19, 1e+20, 1e+21], "seebeck_coefficient_microvolt_per_K": {"300 K": [632, 434, 240, 82], "600 K": [727, 529, 332, 151], "900 K": [783, 585, 387, 197]}, "seebeck_coefficient_with_scattering_by_density_of_states_microvolt_per_K": {"300 K": [586, 388, 194, 16], "600 K": [667, 468, 271, 82], "900 K": [721, 523, 325, 132]}, "seebeck_coefficient_by_axis_microvolt_per_K": {"best conducting": {"300 K": [634, 436, 241, 80], "600 K": [726, 527, 330, 148], "900 K": [780, 582, 384, 193]}, "second": {"300 K": [613, 414, 220, 68], "600 K": [706, 508, 312, 147], "900 K": [778, 580, 384, 208]}, "third": {"300 K": [662, 464, 271, 130], "600 K": [775, 577, 380, 180], "900 K": [811, 613, 414, 208]}}, "conductivity_over_relaxation_time_1e18_per_ohm_m_s": {"300 K": [0.013, 0.13, 1.2, 8.5], "600 K": [0.008, 0.08, 0.78, 6.2], "900 K": [0.0054, 0.054, 0.53, 4.6]}, "conductivity_over_relaxation_time_by_axis_1e18_per_ohm_m_s": {"best conducting": {"300 K": [0.03, 0.3, 2.9, 20], "600 K": [0.019, 0.19, 1.8, 14], "900 K": [0.012, 0.12, 1.2, 11]}, "second": {"300 K": [0.0064, 0.063, 0.59, 3.3], "600 K": [0.0033, 0.033, 0.32, 2.4], "900 K": [0.0021, 0.021, 0.21, 1.8]}, "third": {"300 K": [0.0023, 0.023, 0.22, 2.0], "600 K": [0.002, 0.02, 0.2, 1.8], "900 K": [0.0016, 0.016, 0.16, 1.4]}}, "fermi_level_below_the_valence_band_top_eV": {"300 K": [-0.13, -0.07, -0.01, 0.09], "600 K": [-0.33, -0.21, -0.09, 0.05], "900 K": [-0.56, -0.38, -0.2, -0.01]}, "conductivity_mass_in_electron_masses": {"300 K": [2.2, 2.2, 2.3, 3.3], "600 K": [3.5, 3.5, 3.6, 4.5], "900 K": [5.2, 5.2, 5.3, 6.1]}, "seebeck_mass_in_electron_masses": {"300 K": [2.9, 2.9, 2.9, 2.9], "600 K": [3.1, 3.1, 3.1, 3.1], "900 K": [3.1, 3.1, 3.1, 3.1]}, "highest_power_factor_over_relaxation_time_1e10_W_per_m_K2_s": {"300 K": 8.1, "600 K": 14, "900 K": 18}, "doping_at_that_power_factor_per_cm3": {"300 K": 2e+20, "600 K": 7e+20, "900 K": 1e+21}, "seebeck_coefficient_at_that_power_factor_microvolt_per_K": {"300 K": 170, "600 K": 176, "900 K": 197}, "gap_of_these_bands_eV": 5.27}, "structure": {"cell": {"a": 6.924, "b": 9.06, "c": 9.141, "alpha": 72.44, "beta": 78.03, "gamma": 78.82}, "sites": [["Sc", "2i", 0.0834, 0.1948, 0.4386], ["Sc", "2i", 0.3999, 0.3087, 0.0503], ["N", "2i", 0.2918, 0.2866, 0.5353], ["N", "2i", 0.2982, 0.7983, 0.0425], ["H", "2i", 0.1843, 0.7729, 0.0036], ["H", "2i", 0.2756, 0.4062, 0.4997], ["H", "2i", 0.2674, 0.2569, 0.6541], ["H", "2i", 0.2681, 0.762, 0.1613], ["H", "2i", 0.2842, 0.9177, 0.0134], ["H", "2i", 0.4386, 0.2488, 0.5034], ["Cl", "2i", 0.0889, 0.4212, 0.2019], ["Cl", "2i", 0.1061, 0.955, 0.6633], ["Cl", "2i", 0.2087, 0.6786, 0.434], ["Cl", "2i", 0.2272, 0.1912, 0.9241], ["Cl", "2i", 0.4, 0.08, 0.2863], ["Cl", "2i", 0.4137, 0.5503, 0.8299]], "relaxed_in": "r²SCAN+rVV10", "starting_structure": "a measured one from the Crystallography Open Database"}, "ground_state": {"method": "r²SCAN+rVV10", "program": "dft", "energy_above_hull_meV_per_atom": 0, "magnetic_order": "none"}, "notes_on_the_results": {"notes": ["The bands are r²SCAN's, corrected by a fit to HSE06's own levels at 36 k-points. Near the edges the fit misses a point that is left out of it by about 2 meV, on average.", "The bands have a gap of 5.27 eV, against a gap of 4.16 eV in r²SCAN with spin–orbit coupling.", "Within 0.3 eV of their top, the valence bands have maxima at Γ (one valley), at the zone-boundary point k = (0, 0.5, 0) (one valley, 0.09 eV lower), at Γ (one valley, 0.14 eV lower) and at the zone-boundary point k = (0, 0, 0.5) (one valley, 0.25 eV lower). Here k is in the reciprocal axes of the conventional cell. Valleys with a barrier of under 15 meV between them count as one. Where two bands cross, the interpolation can make the crossing look like a valley.", "The sums count the calculated bands' states within 1.2 eV of the band edges, with BoltzTraP2's limit on the Fermi function's argument (fd._FD_XMAX) set to 60. For the second set, our script finds the mean squared velocity at each energy in bins of 0.005 meV, on up to eight randomly shifted k-meshes.", "BoltzTraP2 interpolated the bands from 708 k-points that symmetry leaves distinct, and misses further points near the edges by about 1 meV. The crystal's lattice planes lie up to 8.6 Å apart, so each k-point near a band edge was put on a line of 16 across the zone, at right angles to those planes. As a check, the sums were repeated with lines of half as many, and with a Fourier series that is smoother from one line to the next, each time with other random shifts. That changes the given tables of Seebeck coefficients and conductivities by 2% or less, with a coefficient's size taken as at least 86 μV/K and at most 500.", "The highest power factor is sought among the dopings of 10¹⁷ to 10²¹ per cm³ that give the coefficient the carriers' own sign, and leave the Fermi level within 0.5 eV of the gap. At 900 K it is still rising at one of those limits."]}, "run_times": {"this_property": ["r²SCAN single point, 2 runs (32 atoms): 10 s (24 k-points) and 17 s (80 k-points) on 16 vCPUs (AMD EPYC).", "r²SCAN single point with band energies, 3 runs (32 atoms, 24 k-points): from 11 s (bands at 30 k-points) to 26 s (bands at 94 k-points) on 16 vCPUs (AMD EPYC), summing to 50 s.", "r²SCAN+SOC single point with band energies, 5 runs (32 atoms, 24 k-points): from 17 s (bands at 4 k-points) to 77 s (bands at 71 k-points) on 16 vCPUs, summing to 4.8 min.", "Gaussian-process model of a hybrid's correction to the bands, 3 runs: 1 to 2 s each on 4 vCPUs (AMD EPYC), summing to 5 s.", "HSE06+SOC single point with band energies, 3 runs (32 atoms, 8 k-points, light settings): from 67 s (bands at 9 k-points) to 3.7 min (bands at 12 k-points) on 32 vCPUs, summing to 7.6 min.", "r²SCAN+SOC single point with band energies, 7 runs (32 atoms, 24 k-points): from 62 s to 6.5 min (both of those: bands at 84 k-points) on 16 vCPUs (Intel Xeon), summing to 21 min.", "BoltzTraP2, band interpolation and Boltzmann transport, 3 runs (32 atoms, 29 bands): from 32 s (356 irreducible k-points) to 47 s (708 irreducible k-points) on 4 vCPUs (AMD EPYC), summing to 2.0 min.", "BoltzTraP2, band interpolation and search for valleys (32 atoms, 29 bands, 130 irreducible k-points): 3 s on 4 vCPUs (AMD EPYC).", "Together these used 11 vCPU-hours."]}}